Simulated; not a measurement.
{"formula": "LaAgTeS", "space_group": "R-3m", "property": "spin–orbit splittings at the band edges", "method": {"name": "r²SCAN with spin–orbit coupling", "program": "dft", "known_error": "In our tests on 11 semiconductors with no atom heavier than tellurium, r²SCAN's split-off energies were typically 5% under the measured ones (in Carrier and Wei, arXiv:cond-mat/0403409), while its gaps are usually too narrow, and its spin splittings have had only one test against measurement (Sakano et al., arXiv:1205.3005)."}, "notes": ["The bands, and so the gap, were made self-consistent with spin–orbit coupling, with no atom moved.", "The crystal has an inversion, which with time reversal keeps every level twofold, so no band's spins are split.", "Coordinates of k are in the reciprocal axes of the conventional cell.", "The remaining notes are on the crystal's structure and ground state.", "r²SCAN+rVV10 puts Cu's and Ag's filled d levels too high, so such a compound's gap is typically 0.6 to 1.1 eV too narrow, and can close.", "With spin–orbit coupling a gap in r²SCAN+rVV10 is usually too narrow, so it needn't be nearer the real one than the gap without."], "values": {"r²SCAN_gap_without_the_coupling_eV": 1.94, "r²SCAN_gap_with_the_coupling_eV": 1.75, "valence_top_at": "zone-boundary point k = (0, 0, 1.5)", "conduction_bottom_at": "near k = (0.3, 0.3, 0)", "valence_spin_splitting_meV": 0, "valence_spin_splitting_coefficient_α_eV_Å": 0, "conduction_spin_splitting_meV": 0, "conduction_spin_splitting_coefficient_α_eV_Å": 0}, "structure": {"cell": {"a": 4.676, "c": 35.118}, "sites": [["Ag", "6c", 0, 0, 0.1928], ["La", "6c", 0, 0, 0.3861], ["Te", "6c", 0, 0, 0.1115], ["S", "6c", 0, 0, 0.3034]], "relaxed_in": "r²SCAN+rVV10", "starting_structure": "a calculated one from the Alexandria database"}, "ground_state": {"method": "r²SCAN+rVV10", "program": "dft", "energy_above_hull_meV_per_atom": 14, "magnetic_order": "none"}, "notes_on_the_results": {"notes": ["Without the coupling, neither edge is a threefold level that lies clear of the other bands, so no split-off energy is given."]}, "run_times": {"this_property": ["r²SCAN single point, 2 runs (8 atoms): 5 s (49 k-points) and 10 s (242 k-points) on 4 vCPUs (AMD EPYC).", "r²SCAN single point with band energies, 6 runs (8 atoms, 49 k-points): from 6 s (bands at 6 k-points) to 9 s (bands at 57 k-points) on 4 vCPUs (AMD EPYC), summing to 44 s.", "r²SCAN+SOC single point with band energies (8 atoms, 49 k-points, with a search for the band edges over many further k-points): 13 s on 16 vCPUs (AMD EPYC).", "Together these used 7.4 vCPU-minutes."]}}